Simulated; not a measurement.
{"formula": "La4N2Se3", "space_group": "C2/c", "property": "point defect", "of": {"defect": "Se on N's site"}, "method": {"name": "r²SCAN+rVV10 supercell at one k-point, searched from several starting structures in PBEsol, relaxed in VASP, given its energies by single points in our DFT code, corrected for its size, and set against HSE06's band edges", "program": "VASP 6.6.1 for the supercells' structures, with our DFT code for their energies, our DFT code for the band edges and the permittivity, and pydefect 0.10.1 for the correction", "known_error": "This sort of defect wasn't checked systematically, but donors' levels deeper than 0.1 eV were 0.4 eV from measured ones on average, and anion vacancies' 0.6 eV; formation energies were 0.5 eV off for Schottky and Frenkel pairs, nearly all in halides, and a like calculation of neutral oxygen vacancies was 0.8 eV off. All those tests but the oxygen vacancies' had VASP's energies for the supercells, and not our DFT code's. The cells weren't relaxed again in our DFT code, which would usually change the energies only slightly."}, "notes": ["Charges from +1 to −1 were calculated, in a supercell of 54 atoms whose images lie 10.3 Å apart. There, at one mean-value k-point, away from Γ, VASP relaxed ten defect structures with PBEsol, and then, with r²SCAN+rVV10, the best at each charge that the defect held. A relaxation stops, often at its first step in the second functional, once it is predicted to gain under 4 meV more in the first or 8 meV in the second, and that gain is counted. One that runs out of steps may have up to 50 meV left. The size correction (after Kumagai and Oba) uses a static permittivity of 15 to 23 by axis.", "Only the nearest neighbours are listed, so longer bonds may be left out.", "The remaining notes are on the crystal's structure and ground state.", "The gap in r²SCAN+rVV10 is typically 20 to 30% too narrow, by our tests."], "caution": "Some of these results are doubtful; see the notes after them.", "structure": {"cell": {"a": 13.347, "b": 10.342, "c": 6.57, "beta": 89.96}, "sites": [["La", "8f", 0.1255, 0.1816, 0.0295], ["La", "8f", 0.1647, 0.422, 0.5741], ["N", "8f", 0.2058, 0.3745, 0.9164], ["Se", "4e", 0, 0.4031, 0.25], ["Se", "8f", 0.1162, 0.1308, 0.5356]], "relaxed_in": "r²SCAN+rVV10", "starting_structure": "a calculated one from the Materials Project"}, "values": {"host_band_gap_eV": 2.39, "stable_charges": [1, 0], "further_charges_may_be_stable": true, "transition_levels": [{"charges": "+1/0", "above_valence_band_eV": 2.35, "below_conduction_band_eV": 0.04, "kind": "shallow donor"}], "formation_energy_with_fermi_level_at_valence_band_top_eV": {"+1": -0.34, "0": 2.01}, "formation_energy_with_fermi_level_in_mid_gap_eV": 0.85, "growth_for_these_energies": {"favours_the_defect": "most", "chemical_potentials_from_elements_at_0_K_eV": {"Se": -2.85, "N": -2.04}, "in_equilibrium_with": ["solid La₃NSe₃ (structure by analogy)", "solid LaSe from the Materials Project"]}, "opposite_growth": {"chemical_potentials_from_elements_at_0_K_eV": {"Se": -2.92, "N": -1.03}, "in_equilibrium_with": ["N₂ gas at 1000 K and 1 bar", "solid LaN from our own calculations"], "adds_to_formation_energy_eV": 1.08}}, "ground_state": {"method": "r²SCAN+rVV10", "program": "our DFT code", "energy_above_hull_meV_per_atom": 0, "magnetic_order": "none"}, "notes_on_the_results": {"notes": ["Aligned by the mean electrostatic potential, HSE06's valence-band top lies 0.33 eV below r²SCAN+rVV10's, and its conduction-band bottom 0.18 eV above r²SCAN+rVV10's, whose gap is 1.88 eV with the supercell's settings. Unless it is said below, a deep level stays put while those edges move, so its depth changes by that edge's shift.", "The formation energies and levels are from single points in our DFT code with r²SCAN+rVV10, at the same k-point, on the structures that VASP relaxed: the perfect cell's and the defect's at a charge of +1. The elements' energies are our DFT code's too, as the chemical potentials are. The structures, the spins, the orbitals that decide which states count and the band masses are VASP's. So are r²SCAN's own gap and band edges above.", "The level (+1/0) is shallow: no deeper state of its electron was found by a search that began in PBEsol, and a hydrogen-like model with a calculated band mass of 0.98 free-electron masses binds it by roughly 0.037 eV.", "At a charge of +1, it has 4 La at 2.75 to 2.78 Å and 1 N at 3.14 Å, where N had 4 La at 2.35 to 2.41 Å and 1 N at 3.04 Å.", "Much of the conduction-band bottom lies on La, whose 4f levels r²SCAN+rVV10 misplaces, so the defect's levels are less sure than usual. At a charge of −1 the extra electrons spread widely from each of the search's usual starting structures that settled in PBEsol, whose conduction band lies too low. So four distorted starting structures were relaxed again at a k-point where that band lies 0.14 eV higher. None gave a settled structure with those electrons localised in the gap. A DX centre isn't ruled out.", "N₂ is taken as no richer than at 1000 K and 1 bar, and all else is at 0 K. With the Fermi level less than 0.34 eV above the valence-band top its energy is below zero, so it would form until it had pushed the Fermi level back. The supercell's shape and volume were held, and the strain around this Se reaches its images, so the formation energies may be too high or too low.", "Another form of this crystal is 2 meV per atom lower, so this one may be unstable to a distortion that this supercell can't hold."]}, "run_times": {"this_property": ["Our DFT code, r²SCAN single point (18 atoms, 24 k-points): 17 s on 4 vCPUs (AMD EPYC).", "Our DFT code, r²SCAN single point (18 atoms, 90 k-points): 15 s on 16 vCPUs (AMD EPYC).", "Our DFT code, r²SCAN single point with band energies, 3 runs (18 atoms, 24 k-points): from 12 s (bands at 63 k-points) to 19 s (bands at 66 k-points) on 16 vCPUs, summing to 46 s.", "Our DFT code, r²SCAN single point with band energies (18 atoms, 24 k-points, bands at 15 k-points): 21 s on 4 vCPUs (AMD EPYC).", "Our DFT code, HSE06 single point with band energies (18 atoms, 36 k-points, bands at 5 k-points): 4.5 min on 32 vCPUs (AMD EPYC).", "Our DFT code, r²SCAN single point with band energies (18 atoms, 50 k-points, bands at 4 k-points): 31 s on 4 vCPUs (AMD EPYC).", "Our DFT code, r²SCAN DFPT Γ-point phonons, permittivity and Born charges with their ground state (18 atoms, 32 k-points, further k-points of its own for the field's response): 83 s on 16 vCPUs (AMD EPYC).", "pydefect, finite-size charge corrections, 9 runs: 2 to 3 s each on 4 vCPUs (AMD EPYC), summing to 23 s.", "Our DFT code, r²SCAN+rVV10 single point, 2 runs (54 atoms, 1 k-point): 69 s (charged cell) and 70 s on 4 vCPUs (Intel Xeon).", "Our DFT code, r²SCAN+rVV10 single point with band energies (18 atoms, 50 k-points, bands at 4 k-points): 67 s on 4 vCPUs (Intel Xeon).", "Its runs, timed or not, include those on the perfect crystal, and any on an element, but not those behind its hull of competing phases."]}}